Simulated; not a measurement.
{"material": "amorphous Zr₀.₈Ga₀.₂O₁.₉ on monolayer MoS₂", "family": "amorphous insulators on monolayer channels", "design": {"channel": "MoS2", "host": "Zr", "guest": "Ga", "share": 0.2, "nitrogen": 0}, "what": "one periodic stack of amorphous Zr₀.₈Ga₀.₂O₁.₉ and monolayer MoS₂, with two interfaces", "formula": "Ga8Mo12Zr32H8O80S24", "method": "A stack is periodic, with one perfect trigonal prismatic sheet of 12 formula units between the two faces of a film of the insulator. The film was melted and quenched alone by the learned potential PET-MAD, with every mass set to 25 u, and four hydrogens on each face, which extra anions balance (two H₂O in an oxide). Restraints kept it within 21 Å, the anions apart, and each hydrogen on an anion near its face. That potential, with D3's dispersion, laid the sheet on the film and set the stack's height. Then r²SCAN+rVV10 relaxed its atoms for up to about eight steps at Γ, and r²SCAN at one other k-point lined up the sheet and the film's middle by the potentials at their atoms. The insulator's edges are medians over 6 cells of the glass alone, which PET-MAD quenched and r²SCAN relaxed. They are from PBE0 with 1/ε∞ of exact exchange, in one snapshot of PET-MAD's zero-point and 300 K vibrations. The sheet is cut from the 2H crystal, as r²SCAN+rVV10 relaxes that. Its edges are the free sheet's in HSE06, each moved as spin–orbit coupling moves r²SCAN's. The code is our DFT code, but for the crystal, the spin–orbit shifts and the glass's ε∞, which are VASP's.", "check_against_measurements": {"summary": "This method failed its check, against 20 barriers for holes by photoemission on MoS₂ and WS₂ of one or more layers. A change of insulator was 1.31 eV off (root mean square), where 0.5 was allowed and predicting no change gives 1.28. The values were 1.0 eV off, and the worst, one each of TiO₂ and ZnO, 2.5 eV. Three changes of channel on silica were 0.95 eV off, against 0.57. Six conduction edges by internal photoemission were from 0.4 eV too low to 1.4 eV too high. These figures are from before hydrogen was tethered to the anions in the melt. The channel's gap, which the barrier for electrons subtracts, is unchecked, as are the density, the permittivity and the bonds.", "properties": {}}, "caveats": ["The barriers rest on the dipoles of the film's faces, which the potential and the assumed amount of hydrogen set, and the standard errors leave that out. The potential feels no long-range field, and nothing keeps a film unpolarised. So a stack's barriers are for the film's middle, between faces whose own can differ by 2 eV. An insulator that is grown on a sheet may meet it quite differently, and its screening of the sheet's gap isn't included.", "A stack has a gap if r²SCAN gives it over 0.3 eV at its one k-point. The others are averaged in, and the mean is unsound if they are the majority.", "By our own rule, a cell is partly crystallised if its cations' strongest Bragg peak is over half a perfect crystal's. Glassy ones have 0.15 to 0.4 of it, and some lie between.", "The hybrid's gaps of these glasses can miss those of real films by about 2 eV either way. Silica's is 9.9 eV against a measured 8.9 (Afanas'ev and Stesmans, 2000).", "The quick quench leaves defects in some films, such as molecules of water, or silicon with under four anions."], "against_photoemission": "This very pair wasn't compared. In the check's ZrO₂ on monolayer MoS₂, the barrier for holes is 1.51 eV below one group's measured value. In the check's ZrO₂ on multilayer MoS₂, the barrier for holes is 0.23 eV above one group's measured value. Those two groups' measurements conflict by about 1.7 eV, once the calculated change with thickness is allowed for. This design may miss by another amount.", "this_stack": {"electron_barrier_ev": 1.393, "hole_barrier_ev": 2.051, "r2scan_gap_at_one_k_point_ev": 2.118}, "mean_of_all_stacks": {"electron_barrier_ev": 1.73, "hole_barrier_ev": 1.715, "percent_with_a_gap": 100.0}, "partly_crystallised": false, "strongest_bragg_peak_of_the_cations": 0.232, "closest_pair_across_without_hydrogen": {"atoms": "S–O", "angstrom": 2.89}, "hydrogens_on_no_anion": 0, "oxygens_with_two_or_more_hydrogens": 0, "quench_ps": 14.7, "structure_from_learned_potential": {"lattice_angstrom": [[11.0, 0.0, 0.0], [-5.5, 9.526, 0.0], [0.0, 0.0, 26.061]], "sites_fractional": [["Mo", 0.1624, 0.6565, 0.063], ["S", 0.8307, 0.3219, 0.0041], ["S", 0.8289, 0.3219, 0.1229], ["Mo", 0.3296, 0.9898, 0.0615], ["S", 0.9928, 0.6533, 0.0045], ["S", 0.9954, 0.6576, 0.1225], ["Mo", 0.1631, 0.1571, 0.0615], ["S", 0.8287, 0.8233, 0.0025], ["S", 0.8288, 0.8236, 0.1219], ["Mo", 0.3298, 0.4905, 0.0623], ["S", 0.9959, 0.1572, 0.0027], ["S", 0.9973, 0.1556, 0.122], ["Mo", 0.4962, 0.823, 0.0623], ["S", 0.1623, 0.4903, 0.0034], ["S", 0.1641, 0.4908, 0.1227], ["Mo", 0.495, 0.3232, 0.0616], ["S", 0.1621, 0.9891, 0.0018], ["S", 0.1635, 0.9912, 0.121], ["Mo", 0.6617, 0.6579, 0.0621], ["S", 0.329, 0.3245, 0.002], ["S", 0.329, 0.3233, 0.1213], ["Mo", 0.8295, 0.9898, 0.0623], ["S", 0.4954, 0.657, 0.0025], ["S", 0.4956, 0.6569, 0.122], ["Mo", 0.6629, 0.1553, 0.0627], ["S", 0.3287, 0.8219, 0.0026], ["S", 0.3302, 0.825, 0.1219], ["Mo", 0.8286, 0.4884, 0.0632], ["S", 0.4979, 0.1571, 0.002], ["S", 0.4953, 0.1569, 0.1214], ["Mo", 0.9949, 0.823, 0.0622], ["S", 0.6634, 0.4909, 0.0029], ["S", 0.6613, 0.4907, 0.1207], ["Mo", 0.9971, 0.3227, 0.0633], ["S", 0.6629, 0.9894, 0.0027], ["S", 0.6629, 0.9892, 0.1221], ["O", 0.784, 0.5879, 0.3246], ["Zr", 0.9944, 0.4844, 0.6565], ["Zr", 0.9149, 0.7533, 0.6935], ["O", 0.5163, 0.0562, 0.5174], ["O", 0.6783, 0.6126, 0.4144], ["Ga", 0.8582, 0.168, 0.7197], ["Ga", 0.6844, 0.8596, 0.7449], ["Zr", 0.0508, 0.0199, 0.7736], ["O", 0.1344, 0.9359, 0.5474], ["Zr", 0.2917, 0.1375, 0.5905], ["O", 0.9938, 0.1857, 0.7667], ["O", 0.7842, 0.3499, 0.4825], ["Zr", 0.1301, 0.0371, 0.4786], ["O", 0.8018, 0.1282, 0.5503], ["O", 0.9821, 0.6748, 0.6297], ["O", 0.5508, 0.9782, 0.6399], ["Zr", 0.7114, 0.503, 0.4737], ["O", 0.2741, 0.4693, 0.5411], ["O", 0.2662, 0.9722, 0.6394], ["O", 0.834, 0.3916, 0.8116], ["O", 0.494, 0.1804, 0.6077], ["O", 0.3655, 0.3195, 0.6345], ["Zr", 0.8682, 0.7608, 0.382], ["O", 0.0909, 0.8707, 0.734], ["O", 0.5714, 0.7305, 0.6976], ["Zr", 0.5714, 0.7046, 0.4514], ["O", 0.468, 0.1235, 0.7541], ["O", 0.2197, 0.7887, 0.4346], ["Zr", 0.2081, 0.4145, 0.4658], ["O", 0.6594, 0.0032, 0.2906], ["O", 0.9585, 0.5896, 0.7195], ["Zr", 0.1872, 0.3711, 0.7546], ["O", 0.3195, 0.8297, 0.3415], ["Zr", 0.6618, 0.3097, 0.8603], ["O", 0.0906, 0.7217, 0.9072], ["Zr", 0.9029, 0.3446, 0.5401], ["O", 0.7263, 0.599, 0.7225], ["O", 0.1248, 0.1775, 0.5889], ["O", 0.1154, 0.3789, 0.6821], ["O", 0.5828, 0.4156, 0.2344], ["O", 0.4313, 0.3567, 0.337], ["Zr", 0.3023, 0.6904, 0.3927], ["O", 0.6859, 0.0309, 0.7458], ["O", 0.8182, 0.3893, 0.6044], ["O", 0.148, 0.4802, 0.3996], ["Zr", 0.1316, 0.8583, 0.8524], ["O", 0.3897, 0.8715, 0.7191], ["O", 0.6075, 0.3802, 0.5392], ["Zr", 0.1785, 0.7198, 0.7494], ["O", 0.4592, 0.281, 0.8759], ["O", 0.8443, 0.3252, 0.7052], ["O", 0.9198, 0.8659, 0.6258], ["O", 0.178, 0.2236, 0.441], ["O", 0.2392, 0.0674, 0.8238], ["Ga", 0.5155, 0.2131, 0.5033], ["O", 0.6397, 0.6354, 0.5112], ["O", 0.5643, 0.8141, 0.8024], ["O", 0.7154, 0.8626, 0.5789], ["O", 0.5997, 0.3813, 0.7976], ["O", 0.8733, 0.6405, 0.5259], ["O", 0.4031, 0.4683, 0.4371], ["O", 0.0457, 0.7745, 0.3452], ["O", 0.0647, 0.4319, 0.5913], ["Zr", 0.0524, 0.6997, 0.4834], ["Zr", 0.9871, 0.5333, 0.8692], ["Zr", 0.5885, 0.5087, 0.2973], ["O", 0.8975, 0.5703, 0.4277], ["O", 0.8615, 0.8917, 0.7346], ["O", 0.5927, 0.1057, 0.8524], ["O", 0.6242, 0.896, 0.4879], ["Zr", 0.2211, 0.3844, 0.6161], ["Zr", 0.5022, 0.9795, 0.7939], ["O", 0.9848, 0.2704, 0.4784], ["Zr", 0.5232, 0.5079, 0.6848], ["O", 0.1767, 0.7224, 0.5487], ["O", 0.198, 0.5562, 0.7696], ["O", 0.4258, 0.7675, 0.5801], ["Zr", 0.9096, 0.0359, 0.5955], ["O", 0.9239, 0.4376, 0.3404], ["O", 0.8797, 0.1079, 0.657], ["Zr", 0.4626, 0.0763, 0.6772], ["O", 0.0356, 0.6769, 0.8111], ["Ga", 0.138, 0.8157, 0.5991], ["O", 0.3582, 0.6616, 0.4695], ["Ga", 0.6408, 0.3699, 0.6102], ["Ga", 0.2183, 0.8949, 0.3755], ["Ga", 0.2888, 0.6473, 0.5364], ["O", 0.0946, 0.4369, 0.8817], ["Zr", 0.4195, 0.7569, 0.6599], ["Zr", 0.7567, 0.4304, 0.7443], ["Zr", 0.5901, 0.9621, 0.5594], ["O", 0.0126, 0.8491, 0.4436], ["O", 0.8058, 0.4413, 0.9078], ["O", 0.2551, 0.3371, 0.8287], ["Zr", 0.6651, 0.8541, 0.3287], ["O", 0.9502, 0.0163, 0.5064], ["O", 0.0602, 0.5138, 0.4886], ["O", 0.9806, 0.9009, 0.8366], ["O", 0.2027, 0.6634, 0.6692], ["O", 0.5493, 0.3079, 0.4402], ["O", 0.2225, 0.1861, 0.74], ["O", 0.5035, 0.7452, 0.3819], ["O", 0.2628, 0.0617, 0.4053], ["O", 0.3294, 0.1759, 0.5139], ["O", 0.6644, 0.5565, 0.6209], ["O", 0.81, 0.1763, 0.406], ["O", 0.3003, 0.8501, 0.8134], ["O", 0.8492, 0.8689, 0.3249], ["Ga", 0.9554, 0.6058, 0.3083], ["Zr", 0.8156, 0.0516, 0.4613], ["Zr", 0.924, 0.3829, 0.4208], ["O", 0.3883, 0.5579, 0.6446], ["O", 0.5983, 0.3385, 0.6857], ["Zr", 0.3761, 0.2851, 0.4056], ["O", 0.5716, 0.6758, 0.2891], ["O", 0.4033, 0.4395, 0.747], ["O", 0.0115, 0.5875, 0.2464], ["O", 0.7681, 0.8801, 0.4149], ["Zr", 0.3808, 0.2523, 0.7942], ["Zr", 0.7703, 0.7107, 0.5733], ["H", 0.9353, 0.3784, 0.3159], ["H", 0.0565, 0.6738, 0.2273], ["H", 0.5816, 0.0182, 0.2846], ["H", 0.6155, 0.4247, 0.1997], ["H", 0.1948, 0.2907, 0.8575], ["H", 0.3948, 0.2234, 0.9022], ["H", 0.191, 0.4729, 0.872], ["H", 0.4987, 0.7157, 0.8071]]}, "structure_after_r2scan": {"lattice_angstrom": [[11.0, 0.0, 0.0], [-5.5, 9.526, 0.0], [0.0, 0.0, 26.061]], "sites_fractional": [["Mo", 0.0738, 0.5861, 0.0675], ["S", 0.741, 0.2515, 0.0069], ["S", 0.74, 0.2526, 0.1268], ["Mo", 0.2405, 0.9189, 0.0666], ["S", 0.9086, 0.5871, 0.0077], ["S", 0.9056, 0.5851, 0.127], ["Mo", 0.074, 0.086, 0.0668], ["S", 0.7414, 0.7535, 0.0067], ["S", 0.74, 0.7519, 0.1268], ["Mo", 0.2405, 0.4194, 0.0666], ["S", 0.9073, 0.0862, 0.007], ["S", 0.9076, 0.0856, 0.127], ["Mo", 0.4076, 0.7526, 0.0671], ["S", 0.0728, 0.4193, 0.0073], ["S", 0.0744, 0.4191, 0.1271], ["Mo", 0.4066, 0.252, 0.0658], ["S", 0.0739, 0.9195, 0.0068], ["S", 0.0742, 0.9193, 0.1267], ["Mo", 0.574, 0.5866, 0.0661], ["S", 0.2396, 0.2524, 0.0062], ["S", 0.2413, 0.2529, 0.1263], ["Mo", 0.7408, 0.9193, 0.067], ["S", 0.4069, 0.5865, 0.0065], ["S", 0.4076, 0.5855, 0.1266], ["Mo", 0.5739, 0.0857, 0.0667], ["S", 0.2411, 0.7516, 0.0074], ["S", 0.2412, 0.7534, 0.127], ["Mo", 0.7413, 0.4192, 0.0662], ["S", 0.407, 0.0849, 0.0062], ["S", 0.4071, 0.0864, 0.1262], ["Mo", 0.9072, 0.7526, 0.067], ["S", 0.5748, 0.4195, 0.0061], ["S", 0.5729, 0.4189, 0.1248], ["Mo", 0.9072, 0.2524, 0.0673], ["S", 0.5741, 0.9189, 0.0069], ["S", 0.5742, 0.9196, 0.1269], ["O", 0.8103, 0.6137, 0.3238], ["Zr", 0.0207, 0.5056, 0.6566], ["Zr", 0.937, 0.771, 0.6921], ["O", 0.537, 0.0777, 0.5173], ["O", 0.7024, 0.633, 0.4136], ["Ga", 0.8808, 0.1875, 0.7183], ["Ga", 0.7093, 0.8805, 0.7438], ["Zr", 0.0738, 0.0382, 0.7721], ["O", 0.1624, 0.9576, 0.5467], ["Zr", 0.3185, 0.1598, 0.5912], ["O", 0.017, 0.205, 0.7651], ["O", 0.8106, 0.3739, 0.4824], ["Zr", 0.1561, 0.0597, 0.4789], ["O", 0.8264, 0.1514, 0.549], ["O", 0.0105, 0.696, 0.6296], ["O", 0.5746, 0.9976, 0.6391], ["Zr", 0.7359, 0.525, 0.4729], ["O", 0.3001, 0.4914, 0.5396], ["O", 0.2915, 0.9937, 0.6395], ["O", 0.8571, 0.4144, 0.8125], ["O", 0.5197, 0.2007, 0.6074], ["O", 0.3955, 0.3454, 0.6329], ["Zr", 0.8843, 0.7872, 0.3815], ["O", 0.1121, 0.8883, 0.7333], ["O", 0.5961, 0.7511, 0.6968], ["Zr", 0.6038, 0.7342, 0.4496], ["O", 0.4896, 0.1413, 0.7544], ["O", 0.2431, 0.8066, 0.4331], ["Zr", 0.2349, 0.4337, 0.4645], ["O", 0.642, 0.9749, 0.2641], ["O", 0.9818, 0.6101, 0.7193], ["Zr", 0.2109, 0.3888, 0.7529], ["O", 0.3267, 0.8337, 0.339], ["Zr", 0.6831, 0.3241, 0.8604], ["O", 0.0932, 0.7389, 0.9084], ["Zr", 0.9307, 0.3695, 0.5397], ["O", 0.7494, 0.618, 0.7226], ["O", 0.151, 0.1983, 0.5913], ["O", 0.1398, 0.399, 0.6804], ["O", 0.651, 0.4037, 0.2373], ["O", 0.4665, 0.3622, 0.3342], ["Zr", 0.3263, 0.7073, 0.392], ["O", 0.7083, 0.0507, 0.7443], ["O", 0.8445, 0.4104, 0.6045], ["O", 0.1734, 0.4994, 0.399], ["Zr", 0.1469, 0.874, 0.8518], ["O", 0.4149, 0.8915, 0.7191], ["O", 0.6348, 0.4046, 0.5397], ["Zr", 0.2021, 0.7387, 0.7495], ["O", 0.4788, 0.2927, 0.8747], ["O", 0.8713, 0.3474, 0.7062], ["O", 0.9411, 0.8837, 0.6238], ["O", 0.204, 0.2433, 0.4398], ["O", 0.257, 0.0844, 0.8228], ["Ga", 0.5407, 0.2369, 0.504], ["O", 0.6579, 0.6544, 0.5096], ["O", 0.5905, 0.8344, 0.8017], ["O", 0.7389, 0.8856, 0.5768], ["O", 0.6217, 0.3987, 0.7973], ["O", 0.8966, 0.6658, 0.525], ["O", 0.426, 0.4887, 0.4325], ["O", 0.0661, 0.813, 0.3439], ["O", 0.0932, 0.459, 0.5905], ["Zr", 0.0766, 0.7247, 0.4828], ["Zr", 0.0067, 0.5512, 0.8714], ["Zr", 0.6206, 0.5041, 0.2915], ["O", 0.9215, 0.5944, 0.4274], ["O", 0.8854, 0.9123, 0.7318], ["O", 0.6174, 0.1223, 0.8513], ["O", 0.6463, 0.9226, 0.4859], ["Zr", 0.2469, 0.4069, 0.6144], ["Zr", 0.5235, 0.9954, 0.7937], ["O", 0.0133, 0.2962, 0.4784], ["Zr", 0.547, 0.5296, 0.6841], ["O", 0.2024, 0.7455, 0.5472], ["O", 0.2212, 0.5741, 0.7682], ["O", 0.4499, 0.7884, 0.579], ["Zr", 0.9349, 0.0566, 0.5944], ["O", 0.9656, 0.4784, 0.3397], ["O", 0.902, 0.129, 0.6554], ["Zr", 0.489, 0.0969, 0.6774], ["O", 0.0591, 0.6929, 0.8114], ["Ga", 0.1643, 0.8374, 0.5986], ["O", 0.3865, 0.6848, 0.4679], ["Ga", 0.6666, 0.3908, 0.6107], ["Ga", 0.2395, 0.9137, 0.3755], ["Ga", 0.314, 0.6694, 0.5347], ["O", 0.1323, 0.4752, 0.8838], ["Zr", 0.4443, 0.7779, 0.6592], ["Zr", 0.7799, 0.4505, 0.7447], ["Zr", 0.6135, 0.9847, 0.5583], ["O", 0.041, 0.8737, 0.4429], ["O", 0.8262, 0.4432, 0.91], ["O", 0.2772, 0.3558, 0.8271], ["Zr", 0.6403, 0.8323, 0.308], ["O", 0.9818, 0.0461, 0.5084], ["O", 0.0857, 0.5388, 0.4875], ["O", 0.997, 0.9152, 0.8337], ["O", 0.228, 0.685, 0.6691], ["O", 0.5742, 0.3313, 0.4409], ["O", 0.2461, 0.2052, 0.7383], ["O", 0.5304, 0.7637, 0.3764], ["O", 0.2937, 0.0824, 0.4058], ["O", 0.3553, 0.2013, 0.5149], ["O", 0.6923, 0.579, 0.6214], ["O", 0.8401, 0.2034, 0.406], ["O", 0.3215, 0.8693, 0.8132], ["O", 0.8268, 0.8741, 0.3258], ["Ga", 0.9867, 0.643, 0.3072], ["Zr", 0.8435, 0.078, 0.4622], ["Zr", 0.9516, 0.4091, 0.4203], ["O", 0.4126, 0.5795, 0.6437], ["O", 0.6231, 0.3566, 0.6855], ["Zr", 0.4028, 0.3039, 0.4037], ["O", 0.5742, 0.6499, 0.2744], ["O", 0.4271, 0.4567, 0.7458], ["O", 0.0447, 0.6428, 0.2435], ["O", 0.8103, 0.9019, 0.4248], ["Zr", 0.4035, 0.2696, 0.7935], ["Zr", 0.7891, 0.7305, 0.5718], ["H", 0.9956, 0.4287, 0.3171], ["H", 0.1344, 0.7249, 0.2374], ["H", 0.6048, 0.0302, 0.2504], ["H", 0.6849, 0.412, 0.2025], ["H", 0.2193, 0.3138, 0.8569], ["H", 0.4128, 0.2325, 0.9001], ["H", 0.2222, 0.5071, 0.8676], ["H", 0.5319, 0.7364, 0.8099]]}, "definitions": "The barrier for holes is the channel's valence edge less the insulator's, and that for electrons is the insulator's conduction edge less the channel's. By our own rule, the glass's valence edge passes over one filled level for every 20 anions, which in oxides usually puts it 0.2 to 0.7 eV under the highest, and with nitrogen can put it further. Its conduction edge passes over up to as many empty levels that are spread over fewer than ten atoms.", "run_times": ["r²SCAN and HSE06 on the channel in our DFT code, 2 runs (3 to 12 atoms): 8 to 30 s each on 16 vCPUs (AMD EPYC, Intel Xeon).", "melt, quench and vibrations of the glass with PET-MAD, 6 runs (116 atoms): 1,118 to 2,377 s each on 4 vCPUs (AMD EPYC, Intel Xeon).", "r²SCAN relaxation of the glass in our DFT code, 6 runs (116 atoms): 289 to 874 s each on 16 vCPUs (AMD EPYC, Intel Xeon).", "levels of the glass in our DFT code, once with HSE06 and twice with dielectric-dependent PBE0, 6 runs (116 atoms): 383 to 644 s each on 16 vCPUs (AMD EPYC, Intel Xeon).", "melt and quench of the film with PET-MAD, 16 runs (128 atoms): 2,256 to 2,701 s each on 4 vCPUs (AMD EPYC).", "relaxation of the sheet on the film with PET-MAD and D3, 16 runs (164 atoms): 298 to 764 s each on 4 vCPUs (AMD EPYC).", "r²SCAN+rVV10 relaxation of the stack in our DFT code, 16 runs (164 atoms): 52 to 127 s each on 16 vCPUs (AMD EPYC)."]}